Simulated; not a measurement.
{"step": "Ta(CH3)3Cl2* → Ta(CH3)2Cl2* + CH3*", "covered_by": "H*, 24 in the cell, or 17.2 a nm²", "face": "Al₃Ta(110)", "about": "Part of a network of reactions for the thermal atomic layer deposition of Al3Ta on itself. The slab was cut from the crystal at rev-vdW-DF2's lattice (a = 3.846, c = 8.550 Å), and is 8.1 Å thick, with its lowest 57% of atoms held and Al outermost. In rev-vdW-DF2 it had the lowest surface energy of 23 endings of 9 low-index faces that aren't polar, each in its smallest cell, at chemical potentials midway between those of the film's equilibria with its two neighbouring solids. In rev-vdW-DF2's tests of this slab with Cl, CO and an adatom, a finer k-mesh than the energies' moved an energy of adsorption by up to 0.01 eV (0.7%), a wider cell (where the site was the same) by 0.01 eV (0.6%), and more held layers by 0.04 eV (2.3%), where the percentages are of those energies' mean size.", "method": "Plane-wave PAW DFT in our DFT code. rev-vdW-DF2 made the structures and vibrations, from starts that learned potentials proposed, and r²SCAN+rVV10, optB88-vdW and RPBE are single points on those structures. optB88-vdW is close kin to rev-vdW-DF2, so their agreement shows little. RPBE has no dispersion, so it binds large fragments too weakly, to the slab and to each other. A star marks what is adsorbed. Energies are electronic, with no zero-point energy unless they say so. PET-MAD ran with D3 dispersion. The slab is Al66Ta18, with its lowest 48 atoms held, in a cell of 1.40 nm² by 27.5 Å, with a dipole correction. Its k-mesh is 2×2 shifted for structures and 3×3 for energies, which are extrapolated from a Gaussian smearing of 0.2 eV. Each energy had a search for lower electronic states. rev-vdW-DF2's also tested for a magnet, and the other methods have spin only where it found one. In a bond or a structure the slab's atoms are marked (s) and the layer's (l), and z is from the slab's highest atom under the layer alone. Atoms count as bonded within 1.22 times the sum of their covalent radii plus 0.1 Å, and hollows of different stacking aren't told apart. Wavenumbers are with the slab held still, so by the reduced mass the stretch of a bond to one of its atoms is too low, by up to about half where that atom is much the lighter. The layer is held still too, so the stretch of a heavy atom's bond to one of its light atoms can be several times too low. The layer's copies are spectators, and whatever the equation names is added to them. Every structure has that same count, which stay whole on the slab but are arranged anew, and its energy is taken against the layer alone, as its own search arranged it, which needn't be the lowest way. What is added can squeeze the spectators into the rest of a small cell, which can cost more than on a wide face at this coverage. Only a metal atom that is added, bare or in a complex, may bond to spectators, and not if one of its ligands is their like. Any other bond to one counts as another species, and so as another step. Whether such a layer would form, or last at a process's temperature, isn't tested here. Each reactant and product is at its lowest found, in a cell of its own with the whole layer. But Ta(CH3)3Cl2* was sought by landing the free molecule, so a lower form may lie behind a barrier. A path may pass through such a form, and the values still count from the given one.", "the_layer_alone_in_rev-vdW-DF2": {"copies_by_their_bonds": {"H to 2 Al": 11, "H to 1 Al and 1 Ta": 6, "H to 1 Al": 3, "H to 2 Al and 1 Ta": 2, "H to 1 Ta": 2}, "copies_under_a_slab_atom": 1, "it_rebuilds_the_face": "It moves atoms of the slab by up to about 1.6 Å."}, "search": "The learned potential PET-MAD began 36 scans and 80 guesses with the bonds half made, tried tops in 288 further arrangements of the spectators, and refined the lowest. DFT tried 4 of its lowest paths, and a lower one may exist. Moves between sites, of the spectators too, are taken to be faster than the step.", "known_errors": ["Against 15 barriers of small molecules on Ru, Rh, Ir and NiAl, derived from measurements (three are those of functionals that match molecular beams, one of them RPBE), the mean absolute error was 0.41 eV (46% of the mean size) in rev-vdW-DF2, 0.50 (55%) in r²SCAN+rVV10, 0.35 (39%) in optB88-vdW and 0.16 (18%) in RPBE. On average rev-vdW-DF2 put the 7 from the gas 0.56 eV (77%) too low, the 5 splittings on the surface 0.29 eV (31%) too low and the 3 recombinations 0.28 eV (22%) too high. In rev-vdW-DF2, 29 differences between them of over 0.2 eV (0.87 on average) were 58% off, and 86% had the right sign. So rev-vdW-DF2 missed our pass mark (0.2 eV and 25%, with differences under 50% off and 85% right in sign). RPBE met it. Trends between faces are barely tested. No measured case had a halogen, a precursor or a large ligand, or was on Mo or a silicide.", "In all 26 whole reactions that were checked against tabulated enthalpies (of metal halides, carbonyls and RuO₄), all four methods put the way from the gaseous precursor to the film too far uphill, by a mean 1.6 to 1.9 eV a molecule (47% to 57% of the mean size). Their spread doesn't show this error, and how it's shared among the steps is unknown.", "That check is of clean faces. Among spectators only two values were checked, water's binding among O on Ru and CO's barrier to burning among O on Rh (with 0.44 of a layer, against the measured 0.5), and the mean absolute error was 0.18 eV (20% of the mean size) in rev-vdW-DF2, 0.33 (37%) in r²SCAN+rVV10, 0.18 (21%) in optB88-vdW and 0.27 (30%) in RPBE. These are too few for a pass.", "A lower arrangement may exist. A fragment that is no step's reactant has seldom had such a start.", "Of 161 random states and tops on covered faces, a search twice as long from another seed found one lower by over 0.1 eV for 29 (18%), by 1.12 eV at most, and only a higher one for 25. It found one for 1 of the 2 that had none.", "In 14 random cases with no spin in the narrower cells, VASP's r²SCAN+rVV10 gave the saddles' heights over their two ends within 0.008 eV of this program's on average (1.0% of their mean size), and 0.04 eV at worst."], "outcome": "On the lowest proposed path DFT couldn't converge this step's saddle, so the barrier is only an estimate, which may be too high or too low. The top is no stationary point: DFT relaxed it with its reacting coordinates held where PET-MAD's path was highest, and with springs on any other bond within the adsorbate that was about to part. ", "top_above_the_reactants_eV": {"clean": {"rev-vdW-DF2": 0.34, "r²SCAN+rVV10": 0.39, "optB88-vdW": 0.38, "RPBE": 0.87}}, "top_above_the_free_molecule_eV": {"clean": {"rev-vdW-DF2": -0.23, "r²SCAN+rVV10": -0.17, "optB88-vdW": -0.28, "RPBE": 1.06}}, "in_rev-vdW-DF2": {"apart": {"Ta(CH3)3Cl2*": "Cl to 1 Al; Ta to a spectator's H"}, "at_the_top": {"bonds_to_the_slab_Å": {"Ta1–Al(s)": [3.42], "C10–Al(s)": [2.05], "Cl15–Al(s)": [2.31]}, "own_bonds_Å": {"Ta1–C2": 2.16, "Ta1–C6": 2.13, "Ta1–C10": 2.54, "Ta1–Cl14": 2.31, "Ta1–Cl15": 2.96}, "bader_charge_e": -0.57, "bader_charges_e": {"Ta1": 2.18, "C2": -0.43, "C6": -0.48, "C10": -0.73, "Cl14": -0.54, "Cl15": -0.78}, "work_function_eV": {"the_layer_alone": 4.42, "with_it": 4.25}, "moment_of_the_cell_μB": 0.18, "wavenumbers_cm-1": "28 45 51 76 91 100 110 125 135 149 170 184 209 224 232 237 266 350 428 457 499 529 549 586 681 771 876 880 1140 1170 1325 1340 1355 1360 1368 1381 2831 2889 2897 2957 2967 2992 3012 3037 3049", "to_the_nearest_spectators_Å": ["Ta1–H(l) 1.80", "Ta1–H(l) 2.07", "H11–H(l) 2.10"], "structure_Å": "Ta1 0.00 0.00 2.25; C2 1.76 0.69 3.29; H3 2.58 1.11 2.71; H4 1.47 1.40 4.09; H5 2.13 -0.22 3.81; C6 0.24 -2.11 2.08; H7 1.05 -2.46 1.43; H8 0.46 -2.42 3.12; H9 -0.70 -2.60 1.78; C10 -0.36 2.40 1.50; H11 -1.37 2.03 1.29; H12 -0.15 2.60 2.56; H13 0.45 1.84 0.97; Cl14 -1.17 0.02 4.24; Cl15 -2.82 -0.33 1.41; Al(s) -0.46 -0.42 -1.11; Al(s) -0.11 4.25 0.65; Al(s) -3.16 -0.37 -0.87; H(l) -0.47 -0.06 0.51; H(l) 1.55 -0.02 0.88; H(l) -2.29 2.15 -0.59"}}, "notes": ["On the clean face, the reactants are still whole on both sides of the saddle, so it only changes how they're bound. ", "The two faces' tops are bound in unlike ways, so their difference includes a change of path.", "In RPBE the reactant lies above the free molecule at this structure, so barriers and rates from that state mean little there."], "doubts": ["The barrier to getting through the layer from the gas has no estimate here, and may be what limits this step."], "notes_on_the_results": {"doubts": ["Ta(CH3)3Cl2*, with the layer, moves an atom of the slab by about 1.59 Å, so it doesn't simply lie on the face as that was cut."]}, "run_times": ["a search for a fragment's layers with the learned potential PET-MAD (117 atoms): 1,854 s on 16 vCPUs (AMD EPYC).", "anneals by molecular dynamics, and relaxations with a learned potential, and not DFT (108 atoms): 93 s on one shared H100.", "relaxations with a learned potential, and not DFT (108 atoms): 1 s on one shared H100.", "rev-vdW-DF2 relaxation of a slab in our DFT code, 5 runs (108 atoms): 49 to 196 s each on 16 vCPUs (AMD EPYC, Intel Xeon).", "rev-vdW-DF2 single point on a slab in our DFT code, with a search for lower electronic states, 3 runs (108 atoms): 101 to 525 s each on 16 vCPUs (AMD EPYC, Intel Xeon).", "a search for a fragment's poses with the learned potential PET-MAD (99 atoms): 643 s on 16 vCPUs (AMD EPYC).", "a search for a step's saddles with the learned potential PET-MAD, 2 runs (99 to 123 atoms): 2,497 to 6,809 s each on 16 vCPUs (AMD EPYC, Intel Xeon).", "a search for a fragment's poses among spectators with the learned potential PET-MAD (123 atoms): 1,368 s on 16 vCPUs (Intel Xeon).", "rev-vdW-DF2 search for a saddle and its ends in our DFT code, with the learned potential PET-MAD choosing the steps (123 atoms): 5,951 s on 16 vCPUs (Intel Xeon).", "r²SCAN+rVV10 single point on a slab in our DFT code, with a search for lower electronic states (108 atoms): 330 s on 16 vCPUs (Intel Xeon).", "optB88-vdW single point on a slab in our DFT code, with a search for lower electronic states (108 atoms): 209 s on 16 vCPUs (Intel Xeon).", "RPBE single point on a slab in our DFT code, with a search for lower electronic states (108 atoms): 35 s on 16 vCPUs (AMD EPYC).", "rev-vdW-DF2 single point on a slab in our DFT code, with a search for lower electronic states (123 atoms): 310 s on 32 vCPUs (Intel Xeon).", "r²SCAN+rVV10 single point on a slab in our DFT code, with a search for lower electronic states (123 atoms): 200 s on 32 vCPUs (AMD EPYC).", "optB88-vdW single point on a slab in our DFT code, with a search for lower electronic states (123 atoms): 225 s on 32 vCPUs (Intel Xeon).", "RPBE single point on a slab in our DFT code, with a search for lower electronic states (123 atoms): 167 s on 32 vCPUs (Intel Xeon).", "rev-vdW-DF2 force constants of an adsorbate by finite differences in our DFT code, 3 runs (123 atoms): 1,194 to 2,089 s each on 16 vCPUs (Intel Xeon)."]}